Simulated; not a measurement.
{"formula": "Sc2Ni3Ru", "space_group": "P6_3/mmc", "property": "relaxed structure and formation energy", "method": {"name": "r²SCAN", "program": "dft", "known_error": "On magnetic metals in our tests, it missed measured formation enthalpies by 0.08 eV per atom and volumes by 2% on average. Its competing phases and elements may have used any of our builds. Put on one zero, their energies agreed within 0.13 meV per atom in nine of ten, but about one magnetic run in fifty ended in another state."}, "notes": ["A learned potential took the relaxation's first steps, and DFT finished it. No distortion of lower symmetry was looked for, except any that an order of spins or orbitals brings, so the crystal may be unstable against one.", "The hull is built from a list of measured and predicted phases of these elements, in the same method. Most of those were relaxed by a learned potential and then loosely by DFT, which in a few left the potential's cell as it was.", "In our tests the cohesive energies of 22 transition metals missed by 0.4 eV per atom on average, and a compound carries its elements' errors in proportion.", "The states at the Fermi level are averaged over about 0.1 eV.", "The formation energy is relative to hcp Sc (ferromagnetic in r²SCAN, unlike the real metal; the moments lower that metal by about 40 meV per Sc atom), ferromagnetic fcc Ni and hcp Ru.", "Our list of phases has no other structure of this formula, so none was compared."], "caution": "Some of these results are doubtful; see the notes after them.", "values": {"formation_energy_eV_per_atom": -0.462, "energy_above_hull_meV_per_atom": 5, "cohesive_energy_eV_per_atom": 5.18, "band_gap_eV": 0.0, "states_at_fermi_level_per_eV_per_atom": 1.08, "unenhanced_sommerfeld_coefficient_mJ_per_K2_per_mol_of_atoms": 2.54, "density_g_per_cm3": 7.21, "volume_Å3_per_atom": 14.08, "magnetic_order": "ferromagnetic", "kind_of_order_is_decided_in_this_method": false, "net_moment_μB_per_formula_unit": 0.46, "dimensions_of_bonding": 3, "is_polar": false, "nearest_neighbours_Å": {"Ni–Ni": 2.39, "Ni–Ru": 2.52, "Sc–Ru": 2.85}, "neighbours": {"Sc": "3 Ru at 2.85 Å, 9 Ni (6 at 2.86 and 3 at 2.98 Å) and 4 Sc (3 at 3.01 and 1 at 3.05 Å)", "Ni": "4 Ni (2 at 2.39 and 2 at 2.45 Å), 2 Ru at 2.52 Å and 6 Sc (4 at 2.86 and 2 at 2.98 Å) [icosahedron]", "Ru": "6 Ni at 2.52 Å and 6 Sc at 2.85 Å [icosahedron]"}, "lowest_mixture_of_other_formulas": [{"formula": "ScNi2", "space_group": "Fd-3m", "share_of_atoms": 0.5, "formation_energy_eV_per_atom": -0.488, "structure_is_from": "the Materials Project"}, {"formula": "ScNiRu", "space_group": "Imma", "share_of_atoms": 0.5, "formation_energy_eV_per_atom": -0.446, "structure_is_from": "Alexandria"}], "energy_above_that_mixture_meV_per_atom": 5}, "structure": {"cell": {"a": 4.837, "c": 8.34}, "sites": [["Sc", "4f", "1/3", "2/3", 0.0674], ["Ni", "6h", 0.8312, 0.6624, 0.25], ["Ru", "2a", 0, 0, 0]], "relaxed_in": "r²SCAN", "before_relaxation": {"source": "a calculated one from the Alexandria database", "space_group": "P6_3/mmc", "cell": {"a": 4.882, "c": 8.406}, "sites": [["Sc", "4f", "1/3", "2/3", 0.0665], ["Ni", "6h", 0.8312, 0.6624, 0.25], ["Ru", "2a", 0, 0, 0]]}}, "notes_on_the_results": {"notes": ["The relaxed crystal is itself among the listed phases, one from Alexandria.", "The magnetic order is undecided, since the lowest states are too close to rank with confidence. DFT often gives a metal weak moments that the real one lacks, so this one's may not be real."]}, "run_times": {"relaxation_and_ground_state": ["The learned potential PET-OMat, first guess at the structure, which DFT may not use (12 atoms): 7 s on 4 vCPUs (AMD EPYC).", "r²SCAN single point, 6 runs (12 atoms): from 12 s (320 k-points, light settings) to 27 s (384 k-points, spin-polarised, light settings) on 4 vCPUs (AMD EPYC), summing to 2.0 min.", "r²SCAN single point, 10 runs (spin-polarised): from 12 s (12 atoms, 320 k-points, light settings) to 1.9 min (24 atoms, 160 k-points, light settings) on 16 vCPUs (AMD EPYC), summing to 7.0 min.", "r²SCAN relaxation, 2 runs (12 atoms): 13 s (600 k-points, 4 steps) and 21 s (320 k-points, spin-polarised, 5 steps) on 16 vCPUs (AMD EPYC).", "r²SCAN single point with band energies (12 atoms, 600 k-points, bands at 128 k-points, spin-polarised): 26 s on 16 vCPUs (AMD EPYC).", "Together these used 2.3 vCPU-hours."]}}